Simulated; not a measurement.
{"formula": "Ce6TiSi2S14", "space_group": "P3", "property": "relaxed structure and formation energy", "method": {"name": "r²SCAN", "program": "dft", "known_error": "On compounds other than oxides and halides in our tests, it missed measured formation enthalpies by 0.06 eV per atom and volumes by 1.6% on average. Its competing phases and elements may have used any of our builds. Put on one zero, their energies agreed within 0.13 meV per atom in nine of ten, but about one magnetic run in fifty ended in another state."}, "notes": ["A learned potential took the relaxation's first steps, and DFT finished it. No distortion of lower symmetry was looked for, except any that an order of spins or orbitals brings, so the crystal may be unstable against one.", "The hull is built from a list of measured and predicted phases of these elements, in the same method. Most of those were relaxed by a learned potential and then loosely by DFT, which in a few left the potential's cell as it was.", "In our tests the cohesive energies of 22 transition metals missed by 0.4 eV per atom on average, and a compound carries its elements' errors in proportion.", "A label such as Ce1 counts that element's sites, in the structure's order.", "Our list of phases has no other structure of this formula, so none was compared.", "r²SCAN leaves the 4f electron of trivalent Ce at the Fermi level, which can make an insulator a metal. A partly filled 4f shell has several states in r²SCAN, and a calculation can end in one that is up to 0.1 eV per atom above the lowest.", "Beside the open 4f shell of trivalent Ce, Eu or Yb, the gap in r²SCAN usually opens at the 4f levels, and was 4 to 8 times too narrow in our tests on five oxides.", "r²SCAN can choose the wrong magnetic order, or give one to a crystal that really has none.", "The moment on Ce is the spin alone, without the orbital moment, which opposes the spin and is usually larger."], "caution": "Some of these results are doubtful; see the notes after them.", "structure": {"cell": {"a": 10.258, "c": 5.771}, "sites": [["Ce", "3d", 0.1254, 0.3564, 0], ["Ce", "3d", 0.3579, 0.2326, 0.5031], ["Ti", "1a", 0, 0, 0.2693], ["Si", "1b", "1/3", "2/3", 0.4125], ["Si", "1c", "2/3", "1/3", 0.9197], ["S", "1b", "1/3", "2/3", 0.776], ["S", "1c", "2/3", "1/3", 0.2832], ["S", "3d", 0.0822, 0.2404, 0.5038], ["S", "3d", 0.1136, 0.5884, 0.274], ["S", "3d", 0.2405, 0.1554, 0.0315], ["S", "3d", 0.5241, 0.1138, 0.7809]], "relaxed_in": "r²SCAN", "before_relaxation": {"source": "a guess, made by putting other elements into another crystal's structure, and relaxing or resizing it with learned potentials", "space_group": "P3", "cell": {"a": 10.253, "c": 5.742}, "sites": [["Ce", "3d", 0.1218, 0.3558, 0], ["Ce", "3d", 0.3575, 0.2344, 0.5004], ["Ti", "1a", 0, 0, 0.2611], ["Si", "1b", "1/3", "2/3", 0.4123], ["Si", "1c", "2/3", "1/3", 0.9165], ["S", "1b", "1/3", "2/3", 0.7765], ["S", "1c", "2/3", "1/3", 0.2805], ["S", "3d", 0.0802, 0.2392, 0.4989], ["S", "3d", 0.1143, 0.5905, 0.273], ["S", "3d", 0.2402, 0.1577, 0.0241], ["S", "3d", 0.5229, 0.1144, 0.7771]]}}, "values": {"formation_energy_eV_per_atom": -1.981, "energy_above_hull_meV_per_atom": 0, "cohesive_energy_eV_per_atom": 5.42, "band_gap_eV": 0.5, "gap_is_direct": false, "least_direct_gap_eV": 0.53, "density_g_per_cm3": 4.4, "volume_Å3_per_atom": 22.87, "magnetic_order": "ferromagnetic", "kind_of_order_is_decided_in_this_method": false, "net_moment_μB_per_formula_unit": 8.0, "dimensions_of_bonding": 3, "is_polar": true, "nearest_neighbours_Å": {"Si–S": 2.1, "Ti–S": 2.56, "Ce–S": 2.83}, "neighbours": {"Ce1 and Ce2": "8 S at 2.83 to 3.23 Å", "Ti": "6 S at 2.56 Å [TiS₆ octahedron, angles 85 to 95°]", "Si1 and Si2": "4 S at 2.10 to 2.14 Å [SiS₄ tetrahedron]", "S1, S2, S4 and S6": "1 Si at 2.10 to 2.14 Å and 3 Ce at 2.91 to 3.09 Å", "S3 and S5": "1 Ti at 2.56 Å and 4 Ce at 2.83 to 3.23 Å"}, "shortest_distances_of_other_pairs_Å": {"Ce–Ti": 3.5, "Ce–Si": 3.68}, "lowest_mixture_of_other_formulas": [{"formula": "Ce2SiS5", "space_group": "P2_1/c", "share_of_atoms": 0.609, "formation_energy_eV_per_atom": -1.84, "structure_is_from": "the Materials Project"}, {"formula": "Ce2S3", "space_group": "Pnma", "share_of_atoms": 0.272, "formation_energy_eV_per_atom": -2.422, "structure_is_from": "the Materials Project"}, {"formula": "Ti2S3", "space_group": "Cc", "share_of_atoms": 0.109, "formation_energy_eV_per_atom": -1.641, "structure_is_by_analogy": true}, {"formula": "Si", "share_of_atoms": 0.011}], "energy_above_that_mixture_meV_per_atom": -24}, "notes_on_the_results": {"notes": ["Through its 8 S, each Ce shares faces with 2 Ce and 1 Ti, edges with 4 Ce and 1 Si, and corners with 6 Ce, 1 Ti and 2 Si. Through its 6 S, Ti shares faces with 6 Ce, and corners with 6 Ce. Through its 4 S, each Si shares edges with 3 Ce, and corners with 6 Ce.", "The formation energy is relative to fcc Ce, ω-Ti (lower in r²SCAN than its usual form), diamond Si and orthorhombic S₈.", "The relaxed crystal is itself among the listed phases, one built by analogy with a form of La₆CrSi₂S₁₄.", "The magnetic order is undecided, since the lowest states are too close to rank with confidence.", "The band gap is indirect, from a point near k = (0.33, 0.33, 0.15) to a point near k = (0.67, −0.33, 0.01). At their nearest, the two edges' k-points lie 0.17 Å⁻¹ apart. Both edges of the gap belong to the majority spin. The least direct gap within one spin lies at a point near k = (0.33, 0.33, 0.04). Here k is in the reciprocal axes of the conventional cell."]}, "run_times": {"relaxation_and_ground_state": ["The learned potential PET-MAD, first guess at the structure, which DFT may not use (23 atoms): 15 s on 4 vCPUs (AMD EPYC).", "r²SCAN single point (23 atoms, 24 k-points, spin-polarised): 18 min on 4 vCPUs (Intel Xeon).", "r²SCAN single point, 12 runs (spin-polarised): from 2.4 min (23 atoms, 36 k-points, light settings) to 21 min (23 atoms, 128 k-points) on 16 vCPUs, summing to 98 min.", "r²SCAN relaxation, with its SCF unconverged (23 atoms, 36 k-points, spin-polarised): 2.7 min on 16 vCPUs (Intel Xeon).", "r²SCAN relaxation (23 atoms, 36 k-points, spin-polarised, 8 steps): 23 min on 16 vCPUs (Intel Xeon).", "r²SCAN single point (23 atoms, 36 k-points, light settings): 22 s on 4 vCPUs (Intel Xeon).", "r²SCAN single point, 24 runs (spin-polarised): from 51 s (23 atoms, 36 k-points, light settings) to 7.5 min (46 atoms, 56 k-points) on 16 vCPUs, summing to 50 min.", "r²SCAN single point, with its SCF unconverged (23 atoms, 112 k-points, spin-polarised): 34 min on 16 vCPUs (Intel Xeon).", "r²SCAN single point with band energies, with its SCF unconverged, 2 runs (23 atoms, 112 k-points, spin-polarised): 28 min (bands at 64 k-points) and 39 min (bands at 23 k-points) on 16 vCPUs (Intel Xeon).", "r²SCAN single point with band energies, 2 runs (23 atoms, 112 k-points, spin-polarised): 27 min (bands at 23 k-points) and 34 min (bands at 64 k-points) on 16 vCPUs (Intel Xeon).", "Together these used 91 vCPU-hours."]}}